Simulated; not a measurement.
{"formula": "C10H12O3", "space_group": "P-1", "property": "spin–orbit splittings at the band edges", "method": {"name": "r²SCAN with spin–orbit coupling", "program": "dft", "known_error": "In our tests on 11 semiconductors with no atom heavier than tellurium, r²SCAN's split-off energies were typically 5% under the measured ones (in Carrier and Wei, arXiv:cond-mat/0403409), while its gaps are usually too narrow, and its spin splittings have had only one test against measurement (Sakano et al., arXiv:1205.3005)."}, "notes": ["The bands, and so the gap, were made self-consistent with spin–orbit coupling, with no atom moved.", "The crystal has an inversion, which with time reversal keeps every level twofold, so no band's spins are split.", "Coordinates of k are in the reciprocal axes of the conventional cell.", "The remaining notes are on the crystal's structure and ground state.", "In a crystal of molecules, the gap in r²SCAN+rVV10 was typically 35 to 45% narrower than by G₀W₀ in our tests."], "structure": {"cell": {"a": 5.005, "b": 7.94, "c": 11.61, "alpha": 76.07, "beta": 82.2, "gamma": 78.56}, "sites": [["C", "2i", 0.0162, 0.2338, 0.2176], ["C", "2i", 0.0069, 0.0665, 0.6528], ["C", "2i", 0.0772, 0.5856, 0.813], ["C", "2i", 0.1178, 0.874, 0.6875], ["C", "2i", 0.2931, 0.4594, 0.4109], ["C", "2i", 0.3114, 0.5111, 0.7503], ["C", "2i", 0.3354, 0.8682, 0.9559], ["C", "2i", 0.3502, 0.7952, 0.628], ["C", "2i", 0.4082, 0.2498, 0.0792], ["C", "2i", 0.4532, 0.6149, 0.6575], ["H", "2i", 0.0449, 0.1361, 0.718], ["H", "2i", 0.032, 0.4983, 0.1166], ["H", "2i", 0.0017, 0.8629, 0.0582], ["H", "2i", 0.2149, 0.9113, 0.3502], ["H", "2i", 0.1, 0.1253, 0.5657], ["H", "2i", 0.1133, 0.4156, 0.3919], ["H", "2i", 0.3082, 0.4165, 0.5069], ["H", "2i", 0.3098, 0.3206, -0.0017], ["H", "2i", 0.2555, 0.6029, 0.3886], ["H", "2i", 0.3828, 0.3698, 0.7743], ["H", "2i", 0.4547, 0.8775, 0.5541], ["H", "2i", 0.4685, 0.3473, 0.119], ["O", "2i", 0.1781, 0.7817, 0.0392], ["O", "2i", 0.2382, 0.1467, 0.1605], ["O", "2i", 0.2811, 0.0257, 0.9105]], "relaxed_in": "r²SCAN+rVV10", "starting_structure": "a measured one from the Crystallography Open Database"}, "values": {"r²SCAN_gap_without_the_coupling_eV": 3.73, "r²SCAN_gap_with_the_coupling_eV": 3.73, "valence_top_at": "near k = (0.5, 0.08, 0.42)", "conduction_bottom_at": "near k = (0.21, 0.02, −0.19)", "valence_spin_splitting_meV": 0, "valence_spin_splitting_coefficient_α_eV_Å": 0, "conduction_spin_splitting_meV": 0, "conduction_spin_splitting_coefficient_α_eV_Å": 0}, "ground_state": {"method": "r²SCAN+rVV10", "program": "dft", "energy_above_hull_meV_per_atom": 156, "magnetic_order": "none"}, "notes_on_the_results": {"notes": ["Without the coupling, neither edge is a threefold level that lies clear of the other bands, so no split-off energy is given.", "The remaining notes are on the crystal's structure and ground state.", "Its volume ends 5% smaller than in the measured structure from which it began. The calculation leaves out thermal and zero-point expansion."]}, "run_times": {"this_property": ["r²SCAN single point, 2 runs (50 atoms): 10 s (24 k-points) and 17 s (112 k-points) on 16 vCPUs (Intel Xeon).", "r²SCAN single point with band energies, 3 runs (50 atoms, 24 k-points): from 14 s (bands at 15 k-points) to 19 s (bands at 52 k-points) on 16 vCPUs (Intel Xeon), summing to 48 s.", "r²SCAN+SOC single point with band energies (50 atoms, 24 k-points, with a search for the band edges over many further k-points): 18 s on 16 vCPUs (Intel Xeon).", "Together these used 25 vCPU-minutes."]}}